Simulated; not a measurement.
{"formula": "C18H10FeN6Pd", "space_group": "Pnnm", "property": "spin–orbit splittings at the band edges", "method": {"name": "r²SCAN with spin–orbit coupling", "program": "dft", "known_error": "In our tests on 11 semiconductors with no atom heavier than tellurium, r²SCAN's split-off energies were typically 5% under the measured ones (in Carrier and Wei, arXiv:cond-mat/0403409), while its gaps are usually too narrow, and its spin splittings have had only one test against measurement (Sakano et al., arXiv:1205.3005)."}, "notes": ["The bands, and so the gap, were made self-consistent with spin–orbit coupling, with no atom moved.", "The crystal has an inversion, which with time reversal keeps every level twofold, so no band's spins are split.", "Coordinates of k are in the reciprocal axes of the conventional cell.", "The remaining notes are on the crystal's structure and ground state.", "The gap in r²SCAN+rVV10 is typically 20 to 30% too narrow, by our tests."], "caution": "The crystal's structure or ground state is in some doubt; see the notes after the results.", "values": {"r²SCAN_gap_without_the_coupling_eV": 2.1, "r²SCAN_gap_with_the_coupling_eV": 2.08, "valence_top_at": "near k = (0.5, 0.17, 0.5)", "conduction_bottom_at": "Γ", "valence_spin_splitting_meV": 0, "valence_spin_splitting_coefficient_α_eV_Å": 0, "conduction_spin_splitting_meV": 0, "conduction_spin_splitting_coefficient_α_eV_Å": 0}, "structure": {"cell": {"a": 7.077, "b": 16.955, "c": 7.066}, "sites": [["Fe", "2a", 0, 0, 0], ["Pd", "2c", 0, 0.5, 0], ["C", "4g", 0.0622, 0.2486, 0], ["C", "4g", 0.0915, 0.167, 0], ["C", "4g", 0.1243, 0.7236, 0], ["C", "4g", 0.2176, 0.3014, 0], ["C", "4g", 0.2289, 0.8577, 0], ["C", "4g", 0.27, 0.7779, 0], ["C", "4g", 0.3451, 0.3487, 0], ["C", "8h", 0.1961, 0.5124, 0.1967], ["N", "4g", 0.0508, 0.8851, 0], ["N", "8h", 0.186, 0.0129, 0.1893], ["H", "4g", 0.1512, 0.6607, 0], ["H", "4g", 0.2329, 0.1428, 0], ["H", "4g", 0.3394, 0.9017, 0], ["H", "4g", 0.4161, 0.759, 0], ["H", "4g", 0.4553, 0.3916, 0]], "relaxed_in": "r²SCAN+rVV10", "starting_structure": "a measured one from the Crystallography Open Database"}, "ground_state": {"method": "r²SCAN+rVV10", "program": "dft", "energy_above_hull_meV_per_atom": 350, "magnetic_order": "none"}, "notes_on_the_results": {"notes": ["Without the coupling, neither edge is a threefold level that lies clear of the other bands, so no split-off energy is given.", "The remaining notes are on the crystal's structure and ground state.", "Its volume ends 12% smaller than in the measured structure from which it began. The calculation leaves out thermal and zero-point expansion.", "An atom of Fe has a shortest bond of 1.89 Å, against 2.04 in the starting structure. So it may have ended in a lower spin state than the real crystal's, and then the structure, moments and gap aren't the real one's.", "The crystal's relaxation began in space group P2_12_12 with 72 atoms in the primitive cell, and ended within 0.03 Å of the higher symmetry of space group Pnnm."]}, "run_times": {"this_property": ["r²SCAN single point, 2 runs (72 atoms): 15 s (12 k-points) and 26 s (60 k-points) on 16 vCPUs (AMD EPYC).", "r²SCAN single point with band energies, 2 runs (72 atoms, 12 k-points): 22 s (bands at 16 k-points) and 34 s (bands at 33 k-points) on 16 vCPUs (AMD EPYC).", "r²SCAN+SOC single point with band energies (72 atoms, 12 k-points, with a search for the band edges over many further k-points): 61 s on 16 vCPUs (AMD EPYC).", "Together these used 42 vCPU-minutes."]}}